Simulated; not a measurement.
{"step": "O–H → H on another O, sought towards the channel's middle, in a cell of charge +1", "site": "one of the stack's own O atoms", "place": "5.8 Å into the amorphous SiO₂ from interface 1, rutile SnO₂(101) under amorphous SiO₂", "stack": "amorphous SiO₂ on rutile SnO₂(101)", "series": ["a proton's hop in amorphous SiO₂, towards the channel's middle, in a stack of amorphous SiO₂ on rutile SnO₂(101), by its depth at interface 1, rutile SnO₂(101) under amorphous SiO₂"], "model": "The clean cell has 270 atoms and is 12.4 × 11.1 Å in the plane. It repeats 13 Å of rutile SnO₂ and 13 Å of amorphous SiO₂, with no vacuum. The periodic stack has 13 Å of rutile SnO₂(101), at its own lattice, and 13 Å of amorphous SiO₂, with two abrupt interfaces and no hydrogen. The glass was melted and quenched between the crystal's faces, with springs to keep the crystal whole, on the learned potential NEP89, and then annealed on the learned potential PET-MAD, while a restraint kept the layers from polarising along the normal. This one was chosen from 8 that r²SCAN relaxed, by their energies, gaps, built-in fields and odd coordinations. r²SCAN aged it by keeping whichever of 210 local disturbances lowered it, and relaxed its atoms and its period. In r²SCAN its highest filled orbital is a tail state, mostly on one O atom. It is one model of many possible local structures. In HSE06 the clean stack has filled states on O up to 0.5 eV over the crystal's valence edge, which can take a hole from a defect.", "method": "Plane-wave PAW DFT in our DFT code, with waves that fade out about a cutoff of 510 eV and end at 561, the one k-point (¼, ¼, ¼) and 0.01 eV of Gaussian smearing. A model of springs sketched routes for this step, with its possible partners and the sides from which they meet. A learned potential followed those, and proposed 2 routes. The meta-GGA r²SCAN took a single point at each one's top, and relaxed the ends of each, with all atoms free in a fixed lattice. It ran a climbing-image nudged elastic band of five inner images on 1 of them. The screened hybrid HSE06 then relaxed that route's ends and band again. The values in the double range-separated hybrid HISS are single points on HSE06's structures. A charge's periodic images are removed by this study's own solution of Komsa and Pasquarello's model for layered dielectrics. A band edge is the bulk's in the same functional, lined up by the potential in its layer. Every functional's start, top and end were solved with a search for lower electronic states. This is one step at one site of one model, and another mechanism can be lower. The energies have no vibrations, tunnelling or temperature.", "known_errors": "Against 10 measured activation energies of H₂'s reaction with dangling bonds and of the H's loss, with zero-point terms, HSE06 was 0.35 eV off on average (16% of their size). That missed our marks, but beat predicting no change between like cases. The others' mean misses were: HISS 0.36 eV (17%), r²SCAN 0.39 eV (18%). At the Si and Ge of a channel, its barriers counted from H₂ in the gas were on average 0.33 eV too low (21%), and its energies to free an H atom 0.48 eV too high (18%). Some of the measured barriers count from H₂ dissolved in the oxide, which could move that first error by 0.1 eV (6%) either way. Those are all in Si, SiGe, SiC or SiO₂, and no other material's, passivant's or step's energy was checked. In 162 cases drawn at random, a wider search from another seed found a top over 0.1 eV lower in r²SCAN for 11, by up to 1.05 eV (65% of its barrier). In 124 cases, VASP's r²SCAN barrier on the same structures differed by 0.01 eV on average (0.9%).", "conventions": "The reaction energy is the end's less the start's. Each is this route's own local minimum, with the reactants or the products side by side, and their lowest form can lie well under it. Atoms keep their numbers in the clean stack, but for added ones and the site's own H, which follow those, and z runs across the layers. Each near atom is given in one periodic image, so a bond may cross the cell's edge. An IAO charge is an atom's charge in our DFT code's intrinsic atomic orbitals. This thin cell's gap is wider than the bulk's, so it can hold a carrier on atoms that it would leave in a thick layer.", "bonds_in_HSE06": {"broken": ["O234–H271"], "formed": ["O198–H271"]}, "barrier_eV": {"HSE06": 0.56, "HISS": 0.63, "r²SCAN": 0.55}, "reverse_barrier_eV": {"HSE06": 1.06, "HISS": 1.13, "r²SCAN": 1.05}, "reaction_energy_eV": {"HSE06": -0.5, "HISS": -0.5, "r²SCAN": -0.5}, "agreement_of_the_functionals": {"spread_of_the_barrier": "0.08 eV, or 14% of HSE06's barrier", "all_give_the_reaction_energy_one_sign": true}, "paths": {"HSE06": {"distance_along_it_angstrom": [0.0, 0.57, 1.08, 1.84, 2.72, 3.63, 4.47], "uncorrected_energy_eV": [0.0, 0.05, 0.57, -0.22, -0.37, -0.47, -0.48], "lengths_angstrom": {"O198–H271": [2.0, 1.81, 1.22, 0.97, 0.97, 0.98, 0.99], "O234–H271": [0.98, 0.98, 1.25, 2.17, 2.59, 2.92, 3.12]}}, "r²SCAN": {"distance_along_it_angstrom": [0.0, 0.56, 1.16, 1.99, 2.79, 3.77, 4.6], "uncorrected_energy_eV": [0.0, 0.03, 0.55, -0.24, -0.36, -0.47, -0.49], "lengths_angstrom": {"O198–H271": [2.04, 1.89, 1.23, 0.97, 0.97, 0.98, 0.99], "O234–H271": [0.98, 0.98, 1.26, 2.24, 2.57, 2.92, 3.12]}}}, "hydrogen's_vibrations_in_r²SCAN": {"moving_atoms_with_all_others_held": ["H271"], "harmonic_modes_per_cm": {"start": [423, 1280, 3376], "top": ["1228i", 913, 1953], "end": [589, 1256, 3150]}, "zero_point_energy_to_add_eV": {"barrier": {"H": -0.137, "D": -0.097}, "reverse_barrier": {"H": -0.132, "D": -0.093}, "reaction_energy": {"H": -0.005, "D": -0.004}}}, "rates": {"about": "Estimates as (kT/h) exp(−barrier/kT), with any zero-point term above, and with no entropy or tunnelling. They are for atoms that already lie as at that end, so the supply of a reactant isn't in them. A barrier under 0.15 eV has none, nor has a path with no top between its ends, or an end that is held or that lies over a dip. The isotope ratio is from the harmonic partition functions of the modes above. An error of 0.1 eV is a factor of 18 at 125 °C, and of 6 at 400 °C.", "forward at 125 °C": {"log10_per_second": {"HSE06": 7.6, "HISS": 6.7, "r²SCAN": 7.7}, "spread_in_decades": 1.0, "rate_over_that_with_D_for_every_moving_H": 3.7}, "forward at 400 °C": {"log10_per_second": {"HSE06": 10.0, "HISS": 9.5, "r²SCAN": 10.1}, "spread_in_decades": 0.6, "rate_over_that_with_D_for_every_moving_H": 2.3}, "reverse at 125 °C": {"log10_per_second": {"HSE06": 1.2, "HISS": 0.3, "r²SCAN": 1.3}, "spread_in_decades": 1.0, "rate_over_that_with_D_for_every_moving_H": 3.4}, "reverse at 400 °C": {"log10_per_second": {"HSE06": 6.2, "HISS": 5.7, "r²SCAN": 6.3}, "spread_in_decades": 0.6, "rate_over_that_with_D_for_every_moving_H": 2.2}}, "electrons_in_HSE06": {"gap of rutile SnO₂, eV": 2.86, "start": {"iao_charges": {"H271": 0.46, "O198": -0.94, "O234": -0.75}}, "top": {"iao_charges": {"H271": 0.44, "O198": -0.85, "O234": -0.85}}, "end": {"iao_charges": {"H271": 0.44, "O198": -0.76, "O234": -0.91}}}, "ends_in_HSE06": {"start": [{"atom": "H271", "bonds_angstrom": {"O234": 0.979}}, {"atom": "O198", "bonds_angstrom": {"Si179": 1.585, "Si185": 1.611}, "bond_angles_degrees": [142.8]}, {"atom": "O234", "bonds_angstrom": {"H271": 0.979, "Si164": 1.734, "Si179": 1.805}, "bond_angles_degrees": [96.8, 104.4, 158.5]}], "end": [{"atom": "H271", "bonds_angstrom": {"O198": 0.99}}, {"atom": "O198", "bonds_angstrom": {"H271": 0.99, "Si185": 1.715, "Si179": 1.722}, "bond_angles_degrees": [110.6, 112.5, 132.1]}, {"atom": "O234", "bonds_angstrom": {"Si179": 1.587, "Si164": 1.628}, "bond_angles_degrees": [172.4]}]}, "near_atoms_in_HSE06_angstrom": {"start": {"H271": [-0.14, -0.54, 0.34], "O198": [0.0, 1.34, -0.34], "O234": [0.67, -0.58, 0.89], "Si179": [1.06, 1.18, 0.83], "Si164": [0.88, -2.27, 1.22], "Si185": [-1.1, 2.34, -0.95], "O242": [-2.63, -0.42, 0.75], "O197": [-0.11, -2.95, 0.16], "O219": [0.54, 1.91, 2.15], "O207": [2.56, 1.43, 0.39], "O214": [-1.33, 0.42, 2.87], "O201": [-2.57, 1.82, -0.64], "Si182": [-3.29, 0.37, -0.52], "O236": [-0.63, 2.39, -2.48], "O238": [-2.94, -0.33, -1.92], "Si152": [-2.65, -0.37, 2.37], "O136": [2.38, -2.6, 0.88], "O215": [0.55, -2.47, 2.76], "O208": [-0.98, 3.78, -0.24], "Si172": [-0.64, 1.8, 3.32], "O223": [2.85, 2.17, -2.14], "Si151": [3.61, 2.09, -0.72], "O247": [1.58, 0.62, -3.96], "Si154": [2.76, 1.7, -3.7], "Si181": [-0.91, 3.03, -3.91]}, "top, those over 0.1 Å from the start": {"H271": [0.0, 0.0, 0.0], "O198": [-0.04, 1.18, -0.32], "O234": [0.76, -0.49, 0.86], "Si164": [0.87, -2.15, 1.16], "O219": [0.51, 2.0, 2.12], "O207": [2.55, 1.55, 0.38], "O208": [-0.87, 3.69, -0.26]}, "end, those over 0.1 Å from the start": {"H271": [1.06, 1.5, -1.34], "O198": [0.42, 1.47, -0.58], "O234": [0.94, -0.48, 1.07], "Si179": [1.19, 1.08, 0.91], "Si164": [0.9, -2.1, 1.2], "Si185": [-0.99, 2.37, -0.95], "O242": [-2.75, -0.61, 0.78], "O197": [-0.08, -2.8, 0.11], "O219": [0.36, 1.98, 1.94], "O207": [2.69, 1.5, 0.52], "O201": [-2.26, 1.64, -0.38], "Si182": [-3.22, 0.31, -0.46], "Si172": [-0.7, 1.8, 3.22], "O223": [2.75, 2.03, -2.04]}}, "run_times": ["r²SCAN relaxation in our DFT code (270 atoms): 78 s on 16 vCPUs (AMD EPYC).", "r²SCAN single point with a search for lower states in our DFT code, 4 runs (270 to 271 atoms): 179 to 901 s each on 16 vCPUs (AMD EPYC, Intel Xeon).", "sketches of the reaction's routes from a model of springs: 3 s on 2 vCPUs (AMD EPYC).", "searches for saddles and their ends with a learned potential, and not DFT (271 atoms): 15 s on one shared H100.", "r²SCAN single point in our DFT code, 2 runs (271 atoms): 71 to 224 s each on 16 vCPUs (Intel Xeon).", "r²SCAN relaxation of a reaction's end in our DFT code, 4 runs (271 atoms): 122 to 467 s each on 16 vCPUs (AMD EPYC, Intel Xeon).", "r²SCAN elastic band in our DFT code (271 atoms): 690 s on 16 vCPUs (AMD EPYC).", "HSE06 relaxation in our DFT code (270 atoms): 419 s on 16 vCPUs (AMD EPYC).", "HSE06 single point with a search for lower states in our DFT code (270 atoms): 41 s on one H200.", "HSE06 relaxation of a reaction's end in our DFT code, 2 runs (271 atoms): 604 to 657 s each on 16 vCPUs (Intel Xeon).", "HSE06 elastic band in our DFT code (271 atoms): 96 s on one H100.", "HSE06 single point with a search for lower states in our DFT code, 3 runs (271 atoms): 840 to 2,114 s each on 32 vCPUs (AMD EPYC, Intel Xeon).", "HISS single point with a search for lower states in our DFT code, 3 runs (271 atoms): 794 to 1,044 s each on 32 vCPUs (AMD EPYC).", "HISS single point with a search for lower states in our DFT code (270 atoms): 66 s on one H200.", "r²SCAN displacements of hydrogen in our DFT code, 3 runs (271 atoms): 269 to 347 s each on 16 vCPUs (AMD EPYC, Intel Xeon, Intel Xeon 6975P-C)."]}